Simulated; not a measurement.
{"defect": "a dangling bond on Si, backed by three O", "passivant": "P in place of the Si", "place": "4.3 Å into the amorphous SiO₂ from interface 2, Si(110) under SiO₂", "stack": "SiO₂ on Si(110)", "series": ["one dangling bond's passivants (at H127, a dangling bond on Si, backed by three O) in a stack of SiO₂ on Si(110), by the passivant", "P in place of the Si on the dangling bonds in a stack of SiO₂ on Si(110)", "P in place of the X (X is the site's own atom), at the dangling bond that H127 leaves in a stack of SiO₂ on Si(110), and in stacks of the same bonding, by the channel's share of Ge"], "model": "The clean cell has 231 atoms and is 10.9 × 11.5 Å in the plane. It repeats 19 Å of Si and 12 Å of amorphous SiO₂, with no vacuum. In the plane the Si has r²SCAN's lattice constant (a = 5.444 Å). The film is one small, fully bonded network of about 2.3 g/cm³, which stands in for the glass. The channel's atoms with one, two and three bonds to O number 10, 1 and 0 at interface 1, and 10, 0 and 0 at interface 2. The cell is one of 48 networks that were annealed by switching bonds under a model of springs, with six H atoms on chosen sorts of site. The learned potential PET-MAD relaxed the lowest, and r²SCAN chose among eight for a low energy, a clean gap, a small field in the channel and a usual density. The cell was aged until 47 anneals and pushes with PET-MAD proposed nothing that r²SCAN put 0.01 eV lower. r²SCAN then relaxed its atoms and its period. A real interface has many local structures, and this is only one.", "method": "Plane-wave PAW DFT in our DFT code, with waves that fade out about a cutoff of 510 eV and end at 561, the one k-point (¼, ¼, ¼) and 0.01 eV of Gaussian smearing. The meta-GGA r²SCAN and the screened hybrid HSE06 each relaxed all the atoms, at a fixed lattice. The learned potential PET-MAD, which knows no charge, relaxed 22 starts of the bare defect and 14 with the passivant, and proposed their forms. Rough neutral single points, and then the relaxed states' orbitals, suggested which charges could be stable with the Fermi level between about -1.6 and 2.7 eV on HSE06's scale below. No charge past ±4 was tried, nor past ±2 in a cell that differs from the clean one only by an O atom or an added H. r²SCAN relaxed the likeliest forms, and any that were built by rule, with the charge +1, 0 or −1 when bare and +1 or 0 with the passivant. HSE06 relaxed the lowest of them, and further starts. Each charge's lowest state was then solved again with a free spin and a search for lower electronic states. A charge counts only if it stays at the defect, and its periodic images are removed by this study's own solution of Komsa and Pasquarello's model for layered dielectrics. The single points are only of the charges that HSE06 holds. So small a cell can't show a shallow level. A layer's band edges are calculated apart, in the same functional on a k-mesh, and lined up by the potential at its inner atoms. They are the bulk material's, and lack a thin layer's confinement, though a monolayer's are those of the lone sheet. A crystal's have r²SCAN's shift from spin–orbit coupling, which nothing else has, and a glass's lie in the tails of its bands. No energy has vibrations or temperature.", "known_errors": "Against 10 measured activation energies of H₂'s reaction with dangling bonds and of the H's loss, with zero-point terms, HSE06 was 0.35 eV off on average (16% of their size). That missed our marks, but beat predicting no change between like cases. The others' mean misses were: HISS 0.36 eV (17%), r²SCAN 0.39 eV (18%). At the Si and Ge of a channel, its barriers counted from H₂ in the gas were on average 0.33 eV too low (21%), and its energies to free an H atom 0.48 eV too high (18%). Some of the measured barriers count from H₂ dissolved in the oxide, which could move that first error by 0.1 eV (6%) either way. Those are all in Si, SiGe, SiC or SiO₂, and no other material's, passivant's or step's energy was checked. r²SCAN's anharmonic X–H stretches were on average 2.6% from 12 measured ones, some of them on free surfaces. That failed our check, as it did no better between like cases than predicting no change. Against 10 measured levels of dangling bonds at Si and SiC under SiO₂, HSE06 was 0.58 eV off on average (28% of the gap). That failed our check, as it did no better between like cases than predicting no change. On Si its +1/0 levels were on average 0.31 eV too low (28%), and its 0/−1 levels 0.13 eV too high (12%). On SiC those of a C adatom over a second-layer C, which may not be the measured centre, were 2.01 eV too high (62%). Against 46 measured levels of main-group defects in bulk crystals, placed in the middle of such stacks' channels, HSE06 gave a value for 43, and was 0.13 eV off on average (7% of the gap). That missed our marks, but beat predicting no change between like cases. Against 24 measured levels of transition metals placed likewise, HSE06 was 0.18 eV off on average (13% of the gap). That passed our check. Against 9 measured levels in insulators, which are less surely assigned, HSE06 gave a value for 7, and was 0.54 eV off on average (8% of the insulator's calculated gap), mostly too low. That missed our marks, but beat predicting no change between like cases. Against 36 measured valence offsets at insulators, HSE06 was 0.73 eV off on average (36% of their size), mostly too low. That missed our marks, but beat predicting no change between like cases. HSE06's isotropic hyperfine couplings were a median of 22% from 9 measured ones. That missed our marks, but beat predicting no change between like cases. This stack's HSE06 barrier for holes from Si into amorphous SiO₂, as a mean over its interfaces, is 0.91 eV (20%) under the median of 4 laboratories' measurements. This stack's HSE06 barrier for electrons from the valence edge of Si into amorphous SiO₂, as a mean over its interfaces, is 0.33 eV (8%) under the median of 2 laboratories' measurements. A 4×4 k-mesh moved r²SCAN's formation energies of seven defects by up to 0.03 eV (about 1%) in a stack on Si that is 12 Å wide, and a Si vacancy's by 0.18 eV (about 5%) in one of 11 Å. The search for forms had one round unless the method says two, and it can miss a lower one, above all in a glass. After one round, a harder search put some charge over 0.1 eV lower in r²SCAN in 18 of 70 random defects, by 0.55 eV on average (19% of those formation energies) and up to 1.3. After two, a third round did so in 8 of 50 others, by 0.47 eV on average (23% of those formation energies) and up to 1.0. A state with fewer than two unpaired electrons had our DFT code's light search for lower electronic states, and its standard one lowered none of 180 such states. In 139 defects, VASP's r²SCAN levels on the same structures differed by 0.02 eV on average (0.8% of the first layer's HSE06 gap). In 73 cases drawn at random, a wider search from another seed found a passivated form over 0.1 eV lower in r²SCAN for 21, by up to 3.44 eV (74% of its binding energy). In 69 cases, VASP's r²SCAN binding energy on the same structures differed by 0.03 eV on average (0.5%).", "notes": ["Bare: The defect may have further levels in its own layer's wider gap, since a charge whose orbital lies in the bands of Si can't be kept on it here.", "Bare: At a level outside the gap of Si, one of the two charges would in time give its carrier to those bands. It stays at the defect here, since this thin cell's gap is wider or its own atoms hold it.", "With the passivant: Other charges were tried only in r²SCAN, which gave none that HSE06 took up. This cell can't show a shallow level.", "With the passivant: The defect may have further levels in its own layer's wider gap, since a charge whose orbital lies in the bands of Si can't be kept on it here.", "Bare: In a separate study of the same states, a cell of twice the area moved HSE06's level +1/0 by -0.12 eV (10% of the gap). So the levels aren't converged to better than that."], "conventions": "Edges, levels and orbitals count from each functional's own valence edge of Si, where that layer comes nearest to the bare defect. A built-in field makes that edge vary with depth, which moves any energy that changes the charge. A binding energy is what it takes to remove the passivant, and a reaction energy is negative where passivation gives energy off. A solid element has its r²SCAN structure, a dense k-mesh, and no spin unless it's Cr, Mn, Fe, Co or Ni. An energy at an edge or at mid-gap has the Fermi level there in Si, and each defect in its lowest held charge. Atoms keep their numbers in the clean stack, added ones follow those, and z runs across the layers. Each near atom is at its periodic image nearest the defect, so a bond may cross the cell's edge. An IAO charge is an atom's charge in our DFT code's intrinsic atomic orbitals.", "band_edges_eV": {"HSE06": {"Si": {"valence": 0.0, "conduction": 1.13}, "amorphous SiO₂": {"valence": -3.59, "conduction": 3.88}}, "HISS": {"Si": {"valence": 0.0, "conduction": 1.41}, "amorphous SiO₂": {"valence": -4.09, "conduction": 4.46}}, "TASK": {"Si": {"valence": 0.0, "conduction": 1.0}, "amorphous SiO₂": {"valence": -3.37, "conduction": 5.13}}, "r²SCAN": {"Si": {"valence": 0.0, "conduction": 0.76}, "amorphous SiO₂": {"valence": -3.01, "conduction": 3.35}}, "G₀W₀ from HSE06, in the bulk crystal, on HSE06's scale, with no like correction to the defect's levels": {"known_error": "G₀W₀'s edges aren't shown to be better than the hybrids'. It has no vertex terms or vibrations, its gap of Si is 1.41 eV, or 26% over the 1.12 measured at room temperature, and a start from r²SCAN made seven crystals' gaps 6 to 15% narrower.", "Si": {"valence": -0.55, "conduction": 0.86}}}, "effect on the gap of Si": {"bare, it has a deep level in the gap; with the passivant, it is neutral across the gap": ["HSE06", "HISS", "r²SCAN"]}, "lowest_held_charges_as_the_Fermi_level_rises_through_that_gap": {"bare": {"HSE06": ["+1", "0"], "HISS": ["+1", "0"], "TASK": ["0"], "r²SCAN": ["+1", "0"]}, "passivated": {"HSE06": ["0"], "HISS": ["0"], "r²SCAN": ["0"]}}, "charge_transition_levels_eV": {"bare": {"0/−1": {"HSE06": 2.01, "HISS": 2.4, "TASK": 2.06}}, "passivated": "No deep level was found."}, "agreement_of_the_functionals": {"all_give_the_reaction_with_the_elements_one_sign": true, "all_give_one_effect_on_the_gap": true}, "bare_at_mid-gap_in_HSE06": [{"charge": "+1", "net_spin_moment_mu_B": 0, "atoms": [{"atom": "Si126", "bonds_angstrom": {"O208": 1.567, "O204": 1.585, "O172": 1.592, "O168": 1.815}, "bond_angles_degrees": [102.0, 105.3, 109.4, 112.0, 113.8, 114.4], "iao_charge": 1.84, "iao_charge_in_the_clean_stack": 1.58}], "new_bonds_angstrom": {"Si126–O168": 1.81}, "largest_move_of_a_host_atom_angstrom": {"within 5 Å": 1.83, "beyond": 0.72}, "included_correction_for_periodic_images_eV": 0.11}], "passivated_in_HSE06": [{"charge": "0", "net_spin_moment_mu_B": 0, "atoms": [{"atom": "P232", "bonds_angstrom": {"O208": 1.592, "O172": 1.609, "O204": 1.639}, "bond_angles_degrees": [96.0, 98.3, 99.7], "iao_charge": 1.32}], "new_bonds_angstrom": {"O172–P232": 1.61, "O204–P232": 1.64, "O208–P232": 1.59}, "largest_move_of_a_host_atom_angstrom": {"within 5 Å": 0.26, "beyond": 0.14}, "localised_orbitals": [{"eV": -1.78, "spin": "both", "filling": 1.0, "share_on_the_near_atoms": 0.45, "largest_shares": {"P232": 0.26, "O204": 0.06, "O208": 0.05, "O172": 0.05}}], "included_correction_for_periodic_images_eV": 0.0, "near_atoms_angstrom": {"P232": [0.0, 0.0, 0.0], "O208": [-1.25, -0.92, 0.37], "O172": [0.77, -0.19, 1.4], "O204": [0.82, -1.08, -0.92], "Si139": [0.48, -1.3, -2.49], "Si143": [2.2, -0.24, 2.12], "O194": [0.28, 0.14, -3.15], "Si147": [-2.59, -1.78, 0.37], "O210": [-0.93, -2.09, -2.66], "O164": [1.4, 3.32, 0.72], "O212": [3.14, 0.98, 1.64], "O199": [2.98, -1.62, 1.77], "O215": [-3.71, -0.92, -0.43], "O203": [-2.38, -3.21, -0.35], "O196": [-2.98, 2.02, 1.9], "O169": [-2.88, -2.16, 1.92], "O218": [-0.8, 3.37, 2.17]}}], "charges_tried_and_not_held_with_the_passivant": {"r²SCAN": {"+1": "a hole lay in the stack's own filled states, wholly or in part"}}, "run_times": ["r²SCAN relaxation in our DFT code, 10 runs (230 to 231 atoms): 48 to 534 s each on 16 vCPUs (AMD EPYC, Intel Xeon, Intel Xeon Platinum 8259CL).", "search of the defect's forms with the learned potential PET-MAD, 2 runs (230 atoms): 211 to 220 s each on 16 vCPUs (AMD EPYC, Intel Xeon).", "r²SCAN single point with a search for lower states in our DFT code, 6 runs (230 to 231 atoms): 91 to 881 s each on 16 vCPUs (AMD EPYC).", "r²SCAN rough single points on the proposed forms in our DFT code, 5 runs (230 atoms): 18 to 110 s each on 16 vCPUs (AMD EPYC, Intel Xeon 6975P-C).", "HSE06 relaxation in our DFT code, 2 runs (230 to 231 atoms): 241 to 743 s each on 16 vCPUs (AMD EPYC, Intel Xeon).", "HSE06 single point with a search for lower states in our DFT code (231 atoms): 36 s on one H100.", "HSE06 relaxation in our DFT code, 2 runs (230 atoms): 18 to 32 s each on one H200.", "HSE06 relaxation in our DFT code (230 atoms): 23 s on one H100.", "HSE06 single point with a search for lower states in our DFT code, 3 runs (230 atoms): 27 to 85 s each on one H200.", "HISS single point with a search for lower states in our DFT code, 3 runs (230 atoms): 47 to 67 s each on one H200.", "HISS single point with a search for lower states in our DFT code (231 atoms): 59 s on one H100.", "TASK single point with a search for lower states in our DFT code, 4 runs (230 to 231 atoms): 84 to 429 s each on 16 vCPUs (AMD EPYC).", "HSE06 single point with a search for lower states in our DFT code (230 atoms): 852 s on 32 vCPUs (Intel Xeon).", "HISS single point with a search for lower states in our DFT code (230 atoms): 1,219 s on 32 vCPUs (AMD EPYC 9755)."]}